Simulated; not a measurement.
{"formula": "C10H13NO4", "space_group": "P-1", "property": "orbital make-up of the electronic states", "method": {"name": "r²SCAN+rVV10, with Löwdin's projections of the states", "program": "our DFT code", "known_error": "In our tests on 61 crystals, our DFT code and VASP agreed within 0.05 eV on a centre and 1 point on a share nine times in ten, but another choice of orbitals often changes a share by 10 to 60% of itself, and typically moves a centre by 0.1 eV, or by 0.3 for an early metal's d and 0.7 for a metal's p."}, "notes": ["Our DFT code projects the states on free atoms' orbitals, made orthogonal by Löwdin's method, and our own script averages over energy, so counts and shares are approximate.", "A shell's centre is the mean energy of the middle 80% of its filled states, over all its element's atoms, and its marks are the means around their 10% and 90% points. Its count includes its share of the bonds, so a formally empty shell has one too.", "What a shell has below the lowest energy that is counted, as in the 2s bands of N, O and F, is left out, so its count can be short.", "Energies are from the valence-band top, and states are counted down to −12 eV. A shell may have gaps between its marks, so its centre is a mean and needn't be a level. Weight in a distant band can pull a mark far out, and the centre too.", "The shares of the highest filled and the lowest empty state are means over any states that are degenerate with them. Those within 0.3 eV can differ, since a flatter band nearby can outweigh that state.", "The rest of the states lies in shells that aren't named, such as most elements' outer s, or in no orbital, as between the atoms.", "The remaining notes are on the crystal's structure and ground state.", "In a crystal of molecules, the gap in r²SCAN+rVV10 was typically 35 to 45% narrower than by G₀W₀ in our tests."], "values": {"filled_shells": {"C 2p": {"electrons_per_atom": 2.6, "centre_eV": -5.04, "lower_mark_eV": -9.2, "upper_mark_eV": -2.2}, "H 1s": {"electrons_per_atom": 0.7, "centre_eV": -5.05, "lower_mark_eV": -9.7, "upper_mark_eV": -2.5}, "O 2p": {"electrons_per_atom": 4.5, "centre_eV": -3.77, "lower_mark_eV": -8.8, "upper_mark_eV": -0.9}, "N 2p": {"electrons_per_atom": 3.5, "centre_eV": -5.6, "lower_mark_eV": -9.9, "upper_mark_eV": -0.5}}, "shares_within_0.3_eV_of_the_valence_band_top_percent": {"C 2p": 46, "O 2p": 25, "N 2p": 24, "H 1s": 4, "the rest": 2}, "shares_within_0.3_eV_of_the_conduction_band_bottom_percent": {"C 2p": 59, "N 2p": 18, "O 2p": 13, "H 1s": 6, "the rest": 4}, "shares_of_the_highest_filled_state_percent": {"C 2p": 50, "O 2p": 25, "N 2p": 20, "H 1s": 3, "the rest": 2}, "shares_of_the_lowest_empty_state_percent": {"C 2p": 58, "N 2p": 18, "O 2p": 12, "H 1s": 7, "the rest": 5}}, "structure": {"cell": {"a": 5.323, "b": 8.801, "c": 10.173, "alpha": 92.8, "beta": 91.6, "gamma": 101.45}, "sites": [["C", "2i", 0.0164, 0.2424, 0.0508], ["C", "2i", 0.0412, 0.1013, 0.2532], ["C", "2i", 0.0434, 0.6724, 0.1598], ["C", "2i", 0.1426, 0.3487, 0.4738], ["C", "2i", 0.1408, 0.229, 0.1728], ["C", "2i", 0.2299, 0.8578, 0.0023], ["C", "2i", 0.2927, 0.7834, 0.1296], ["C", "2i", 0.3163, 0.2418, 0.4271], ["C", "2i", 0.3815, 0.331, 0.21], ["C", "2i", 0.4813, 0.2016, 0.5372], ["H", "2i", 0.0194, 0.2912, 0.5477], ["H", "2i", 0.0214, 0.3756, 0.3935], ["H", "2i", 0.0657, 0.2781, 0.7657], ["H", "2i", 0.0708, 0.5591, 0.1894], ["H", "2i", 0.2004, 0.9763, 0.0193], ["H", "2i", 0.258, 0.4556, 0.5191], ["H", "2i", 0.2747, 0.4198, 0.9794], ["H", "2i", 0.3567, 0.8703, 0.2096], ["H", "2i", 0.3776, 0.8648, 0.9296], ["H", "2i", 0.3587, 0.1352, 0.6073], ["H", "2i", 0.4453, 0.7191, 0.1142], ["H", "2i", 0.3847, 0.8668, 0.5011], ["H", "2i", 0.4125, 0.692, 0.4119], ["O", "2i", 0.1336, 0.0078, 0.7771], ["O", "2i", 0.1684, 0.0986, 0.3713], ["O", "2i", 0.4864, 0.3161, 0.3308], ["O", "2i", 0.5045, 0.4269, 0.1404], ["N", "2i", 0.1032, 0.3453, 0.9651]], "relaxed_in": "r²SCAN+rVV10", "starting_structure": "a measured one from the Crystallography Open Database"}, "ground_state": {"method": "r²SCAN+rVV10", "program": "our DFT code", "energy_above_hull_meV_per_atom": 155, "magnetic_order": "none"}, "notes_on_the_results": {"notes": ["The remaining notes are on the crystal's structure and ground state.", "Its volume ends 9% smaller than in the measured structure from which it began. The calculation leaves out thermal and zero-point expansion."]}, "run_times": {"this_property": ["Our DFT code, r²SCAN+rVV10 single point with density of states (56 atoms, 45 k-points, 462-point k-mesh for the density of states): 1.8 min on 16 vCPUs (AMD EPYC)."]}}